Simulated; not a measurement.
{"formula": "BaTe2O6", "space_group": "Cmcm", "property": "dielectric response", "method": {"name": "r²SCAN perturbation theory, at 0 K", "program": "dft", "known_error": "In our tests against measurements, in r²SCAN, electronic permittivities of main-group and closed-shell compounds were typically 4% too high (65 crystals), and static ones from 20 to 40 were 16% off (20, mostly measured at room temperature)."}, "notes": ["The indices and the reflectance, at normal incidence, hold well below the gap and above the vibrations, and the polarisability is by Clausius and Mossotti's relation. A single permittivity is a mean over directions, and the single index and the reflectance follow from the mean electronic permittivity. The principal indices are listed lowest first, and the birefringence is their spread.", "Tensors have x along a and y in the plane of a and b, and a Born tensor is that of the atom at its site's listed position, with a row for each direction of the field. An element's sites are numbered in the structure's order.", "The listed frequencies are harmonic, at Γ and transverse, with each degenerate set given once. Stability away from Γ wasn't calculated.", "The values leave out spin–orbit coupling.", "The remaining notes are on the crystal's structure and ground state.", "The gap in r²SCAN is typically 20 to 30% too narrow, by our tests."], "structure": {"cell": {"a": 5.597, "b": 12.872, "c": 7.363}, "sites": [["Ba", "4c", 0, 0.2796, 0.25], ["Te", "4a", 0, 0, 0], ["Te", "4c", 0, 0.5852, 0.25], ["O", "4c", 0, 0.7272, 0.25], ["O", "4c", 0, 0.953, 0.25], ["O", "16h", 0.2362, 0.1051, 0.0449]], "relaxed_in": "r²SCAN", "starting_structure": "a calculated one from the Materials Project"}, "values": {"static_permittivity": 27.0, "electronic_permittivity": 4.16, "ionic_permittivity": 22.8, "refractive_index": 2.04, "principal_refractive_indices": [1.88, 2.079, 2.147], "birefringence": 0.266, "reflectance_below_the_gap": 0.117, "electronic_polarisability_Å3_per_formula_unit": 16.2, "static_permittivity_tensor": [[37.7, 0, 0], [0, 9.83, 0], [0, 0, 33.4]], "electronic_permittivity_tensor": [[4.61, 0, 0], [0, 3.54, 0], [0, 0, 4.32]], "born_charges_e": [{"site": "Ba", "mean": 2.86, "tensor": [[2.86, 0, 0], [0, 3.14, 0], [0, 0, 2.57]]}, {"site": "Te1", "mean": 5.67, "tensor": [[6.3, 0, 0], [0, 4.12, 0.37], [0, 1.25, 6.58]]}, {"site": "Te2", "mean": 4.41, "tensor": [[6.18, 0, 0], [0, 1.85, 0], [0, 0, 5.21]]}, {"site": "O1", "mean": -1.73, "tensor": [[-2.01, 0, 0], [0, -1.8, 0], [0, 0, -1.4]]}, {"site": "O2", "mean": -2.3, "tensor": [[-1.68, 0, 0], [0, -1.22, 0], [0, 0, -4.0]]}, {"site": "O3", "mean": -2.23, "tensor": [[-2.91, -0.2, -1.02], [-0.31, -1.52, -0.12], [-0.88, -0.16, -2.24]]}], "infrared_active_frequencies_cm-1": [46, 64, 102, 103, 156, 159, 185, 237, 252, 254, 289, 290, 320, 369, 397, 418, 437, 532, 615, 635, 683, 731, 795], "permittivity_that_each_adds": [5.67, 4.45, 1.68, 0.32, 0.61, 3.71, 0.0, 0.03, 0.0, 1.9, 2.45, 0.35, 0.08, 0.03, 0.08, 0.06, 0.63, 0.17, 0.27, 0.1, 0.1, 0.1, 0.01], "other_optical_frequencies_cm-1": [55, 60, 73, 78, 122, 129, 142, 143, 155, 222, 267, 281, 288, 304, 326, 384, 416, 417, 418, 424, 508, 582, 584, 607, 617, 690, 791, 800], "highest_polar_longitudinal_frequency_cm-1": 800}, "measured": ["Measured: static permittivity 21 (ceramic, at microwave frequency)."], "ground_state": {"method": "r²SCAN", "program": "dft", "energy_above_hull_meV_per_atom": 0, "magnetic_order": "none"}, "notes_on_the_results": {"notes": ["Of the 22.8 that the ions add to the mean permittivity, 5.67 comes from the vibration at 46 cm⁻¹ (kinetic energy 70% Ba, 18% Te and 12% O), 4.45 from that at 64 cm⁻¹ (70% Ba, 17% Te and 12% O) and 3.71 from that at 159 cm⁻¹ (51% O and 47% Te). The polar vibrations' mean frequency, weighted by what each adds and taken over inverse squares, is 73 cm⁻¹.", "The lowest optical vibration's kinetic energy is 70% Ba, 18% Te and 12% O, and the highest one's 99% O.", "The structure's symmetry forbids piezoelectricity."]}, "run_times": {"this_property": ["r²SCAN DFPT Γ-point phonons, permittivity and Born charges with their ground state (18 atoms, 72 k-points, 288-point k-mesh for the field's response in a reduced basis): 11 min on 16 vCPUs (Intel Xeon)."]}}